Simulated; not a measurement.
{"formula": "Na5Tb4Si4O16F", "space_group": "I-4", "property": "infrared spectrum", "method": {"name": "r²SCAN, from the harmonic vibrations at Γ and the Born charges", "program": "our DFT code", "known_error": "In our tests of r²SCAN on 200 measured infrared and Raman lines of 41 crystals, half of the frequencies were within 1.6% and nine in ten within 7%, soft ones worst, but no intensity was compared with a measurement; none of those tests used our PAW files with 4f in the core."}, "notes": ["By symmetry, the optical modes are 21A, seen in Raman spectra alone; and 22B + 22E, seen in both Raman and infrared spectra.", "Only a few kinds of bond are examined in naming a mode's motion, so it may also stretch others.", "The lines are at their harmonic, transverse frequencies. Stability away from Γ wasn't calculated. Intensities are areas, averaged over directions and for a mole of the formula as it's written. A relative one has the largest as 100, and is null where symmetry forbids the line. Brackets give the direction of the field that is absorbed. Only the main shares of the kinetic energy are given.", "The remaining notes are on the crystal's structure and ground state.", "Tb is calculated as trivalent, with its 4f electrons held in the core, so their moment and levels are left out. Its PAW file is pslibrary's, regenerated with an added f projector that was set by agreement with VASP.", "Tb's filled 4f level can really lie above the anions' bands, and narrow the gap greatly.", "The gap in r²SCAN is usually too narrow, unless a real 4f level lies inside it."], "values": {"infrared_active_lines": 44, "strongest_line_cm-1": 931, "its_intensity_km_per_mol": 3655, "total_intensity_km_per_mol": 17570, "highest_polar_longitudinal_frequency_cm-1": 1038, "lines": [{"frequency_cm-1": 83, "symmetry": "B (∥ c)", "relative_intensity": 0, "raman_active": true, "kinetic_energy": "Na 59%, Tb 24%"}, {"frequency_cm-1": 86, "symmetry": "E (⊥ c)", "relative_intensity": 0, "raman_active": true, "kinetic_energy": "Tb 68%, O 25%"}, {"frequency_cm-1": 100, "symmetry": "B (∥ c)", "relative_intensity": 9, "raman_active": true, "kinetic_energy": "Na 84%"}, {"frequency_cm-1": 102, "symmetry": "A", "relative_intensity": null, "raman_active": true, "kinetic_energy": "Tb 58%, O 37%"}, {"frequency_cm-1": 110, "symmetry": "A", "relative_intensity": null, "raman_active": true, "kinetic_energy": "Tb 82%"}, {"frequency_cm-1": 113, "symmetry": "E (⊥ c)", "relative_intensity": 0, "raman_active": true, "kinetic_energy": "Na 90%"}, {"frequency_cm-1": 113, "symmetry": "B (∥ c)", "relative_intensity": 2, "raman_active": true, "kinetic_energy": "Tb 48%, Na 38%"}, {"frequency_cm-1": 123, "symmetry": "A", "relative_intensity": null, "raman_active": true, "kinetic_energy": "O 49%, Tb 33%, Na 16%"}, {"frequency_cm-1": 129, "symmetry": "E (⊥ c)", "relative_intensity": 0, "raman_active": true, "kinetic_energy": "Tb 45%, Na 37%"}, {"frequency_cm-1": 140, "symmetry": "B (∥ c)", "relative_intensity": 0, "raman_active": true, "kinetic_energy": "O 61%, F 23%", "motion": "turns SiO₄ groups"}, {"frequency_cm-1": 151, "symmetry": "A", "relative_intensity": null, "raman_active": true, "kinetic_energy": "Na 72%, O 23%"}, {"frequency_cm-1": 153, "symmetry": "E (⊥ c)", "relative_intensity": 3, "raman_active": true, "kinetic_energy": "Na 45%, O 27%, Tb 23%"}, {"frequency_cm-1": 155, "symmetry": "B (∥ c)", "relative_intensity": 0, "raman_active": true, "kinetic_energy": "Tb 43%, Na 41%"}, {"frequency_cm-1": 158, "symmetry": "A", "relative_intensity": null, "raman_active": true, "kinetic_energy": "Tb 68%, Na 17%"}, {"frequency_cm-1": 170, "symmetry": "E (⊥ c)", "relative_intensity": 17, "raman_active": true, "kinetic_energy": "Na 56%, O 22%"}, {"frequency_cm-1": 174, "symmetry": "E (⊥ c)", "relative_intensity": 1, "raman_active": true, "kinetic_energy": "O 46%, Na 34%, Tb 15%"}, {"frequency_cm-1": 175, "symmetry": "B (∥ c)", "relative_intensity": 2, "raman_active": true, "kinetic_energy": "O 47%, Na 33%"}, {"frequency_cm-1": 176, "symmetry": "A", "relative_intensity": null, "raman_active": true, "kinetic_energy": "Na 77%"}, {"frequency_cm-1": 181, "symmetry": "A", "relative_intensity": null, "raman_active": true, "kinetic_energy": "O 78%"}, {"frequency_cm-1": 195, "symmetry": "B (∥ c)", "relative_intensity": 29, "raman_active": true, "kinetic_energy": "O 66%, Tb 23%", "motion": "stretches Tb–O"}, {"frequency_cm-1": 199, "symmetry": "E (⊥ c)", "relative_intensity": 0, "raman_active": true, "kinetic_energy": "Na 55%, Tb 19%, O 16%"}, {"frequency_cm-1": 210, "symmetry": "E (⊥ c)", "relative_intensity": 13, "raman_active": true, "kinetic_energy": "O 43%, Tb 22%, Na 21%"}, {"frequency_cm-1": 218, "symmetry": "A", "relative_intensity": null, "raman_active": true, "kinetic_energy": "O 41%, Na 36%, Si 18%"}, {"frequency_cm-1": 222, "symmetry": "B (∥ c)", "relative_intensity": 4, "raman_active": true, "kinetic_energy": "Na 62%, O 21%"}, {"frequency_cm-1": 225, "symmetry": "B (∥ c)", "relative_intensity": 0, "raman_active": true, "kinetic_energy": "Tb 35%, O 33%, Na 30%"}, {"frequency_cm-1": 228, "symmetry": "E (⊥ c)", "relative_intensity": 35, "raman_active": true, "kinetic_energy": "O 52%, Na 25%"}, {"frequency_cm-1": 233, "symmetry": "E (⊥ c)", "relative_intensity": 0, "raman_active": true, "kinetic_energy": "O 55%, Na 17%"}, {"frequency_cm-1": 235, "symmetry": "B (∥ c)", "relative_intensity": 3, "raman_active": true, "kinetic_energy": "O 46%, Na 20%, Si 16%"}, {"frequency_cm-1": 237, "symmetry": "A", "relative_intensity": null, "raman_active": true, "kinetic_energy": "O 47%, Na 40%"}, {"frequency_cm-1": 248, "symmetry": "A", "relative_intensity": null, "raman_active": true, "kinetic_energy": "O 70%, Si 20%"}, {"frequency_cm-1": 265, "symmetry": "A", "relative_intensity": null, "raman_active": true, "kinetic_energy": "O 62%, Na 18%, Si 17%", "motion": "shifts SiO₄ groups"}, {"frequency_cm-1": 267, "symmetry": "B (∥ c)", "relative_intensity": 6, "raman_active": true, "kinetic_energy": "F 53%, O 35%"}, {"frequency_cm-1": 276, "symmetry": "B (∥ c)", "relative_intensity": 3, "raman_active": true, "kinetic_energy": "O 85%", "motion": "turns SiO₄ groups"}, {"frequency_cm-1": 278, "symmetry": "E (⊥ c)", "relative_intensity": 30, "raman_active": true, "kinetic_energy": "O 73%", "motion": "stretches Tb–O"}, {"frequency_cm-1": 305, "symmetry": "E (⊥ c)", "relative_intensity": 3, "raman_active": true, "kinetic_energy": "O 87%", "motion": "turns SiO₄ groups"}, {"frequency_cm-1": 309, "symmetry": "A", "relative_intensity": null, "raman_active": true, "kinetic_energy": "O 79%", "motion": "turns SiO₄ groups"}, {"frequency_cm-1": 317, "symmetry": "E (⊥ c)", "relative_intensity": 2, "raman_active": true, "kinetic_energy": "F 61%, O 29%"}, {"frequency_cm-1": 320, "symmetry": "B (∥ c)", "relative_intensity": 0, "raman_active": true, "kinetic_energy": "O 67%, Si 29%", "motion": "shifts SiO₄ groups"}, {"frequency_cm-1": 381, "symmetry": "B (∥ c)", "relative_intensity": 0, "raman_active": true, "kinetic_energy": "O 94%", "motion": "bends SiO₄ groups"}, {"frequency_cm-1": 386, "symmetry": "A", "relative_intensity": null, "raman_active": true, "kinetic_energy": "O 97%", "motion": "bends SiO₄ groups"}, {"frequency_cm-1": 392, "symmetry": "E (⊥ c)", "relative_intensity": 0, "raman_active": true, "kinetic_energy": "O 95%", "motion": "bends SiO₄ groups"}, {"frequency_cm-1": 413, "symmetry": "B (∥ c)", "relative_intensity": 0, "raman_active": true, "kinetic_energy": "O 93%", "motion": "bends SiO₄ groups"}, {"frequency_cm-1": 416, "symmetry": "A", "relative_intensity": null, "raman_active": true, "kinetic_energy": "O 98%", "motion": "bends SiO₄ groups"}, {"frequency_cm-1": 440, "symmetry": "E (⊥ c)", "relative_intensity": 0, "raman_active": true, "kinetic_energy": "O 87%", "motion": "bends SiO₄ groups"}, {"frequency_cm-1": 493, "symmetry": "B (∥ c)", "relative_intensity": 3, "raman_active": true, "kinetic_energy": "O 67%, Si 32%", "motion": "bends SiO₄ groups"}, {"frequency_cm-1": 497, "symmetry": "A", "relative_intensity": null, "raman_active": true, "kinetic_energy": "O 72%, Si 27%", "motion": "bends SiO₄ groups"}, {"frequency_cm-1": 506, "symmetry": "E (⊥ c)", "relative_intensity": 40, "raman_active": true, "kinetic_energy": "O 70%, Si 29%", "motion": "bends SiO₄ groups"}, {"frequency_cm-1": 519, "symmetry": "A", "relative_intensity": null, "raman_active": true, "kinetic_energy": "O 74%, Si 25%", "motion": "bends SiO₄ groups"}, {"frequency_cm-1": 522, "symmetry": "B (∥ c)", "relative_intensity": 7, "raman_active": true, "kinetic_energy": "O 68%, Si 30%", "motion": "bends SiO₄ groups"}, {"frequency_cm-1": 536, "symmetry": "E (⊥ c)", "relative_intensity": 10, "raman_active": true, "kinetic_energy": "O 74%, Si 25%", "motion": "bends SiO₄ groups"}, {"frequency_cm-1": 545, "symmetry": "A", "relative_intensity": null, "raman_active": true, "kinetic_energy": "O 76%, Si 23%", "motion": "bends SiO₄ groups"}, {"frequency_cm-1": 567, "symmetry": "E (⊥ c)", "relative_intensity": 0, "raman_active": true, "kinetic_energy": "O 86%", "motion": "bends SiO₄ groups"}, {"frequency_cm-1": 568, "symmetry": "B (∥ c)", "relative_intensity": 1, "raman_active": true, "kinetic_energy": "O 89%", "motion": "bends SiO₄ groups"}, {"frequency_cm-1": 855, "symmetry": "A", "relative_intensity": null, "raman_active": true, "kinetic_energy": "O 88%", "motion": "stretches Si–O"}, {"frequency_cm-1": 858, "symmetry": "B (∥ c)", "relative_intensity": 1, "raman_active": true, "kinetic_energy": "O 91%", "motion": "stretches Si–O"}, {"frequency_cm-1": 865, "symmetry": "E (⊥ c)", "relative_intensity": 19, "raman_active": true, "kinetic_energy": "O 91%", "motion": "stretches Si–O"}, {"frequency_cm-1": 901, "symmetry": "E (⊥ c)", "relative_intensity": 60, "raman_active": true, "kinetic_energy": "O 65%, Si 35%", "motion": "stretches Si–O antisymmetrically"}, {"frequency_cm-1": 908, "symmetry": "A", "relative_intensity": null, "raman_active": true, "kinetic_energy": "O 67%, Si 33%", "motion": "stretches Si–O antisymmetrically"}, {"frequency_cm-1": 909, "symmetry": "B (∥ c)", "relative_intensity": 10, "raman_active": true, "kinetic_energy": "O 59%, Si 41%", "motion": "stretches Si–O antisymmetrically"}, {"frequency_cm-1": 925, "symmetry": "A", "relative_intensity": null, "raman_active": true, "kinetic_energy": "O 58%, Si 42%", "motion": "stretches Si–O antisymmetrically"}, {"frequency_cm-1": 931, "symmetry": "B (∥ c)", "relative_intensity": 100, "raman_active": true, "kinetic_energy": "O 58%, Si 42%", "motion": "stretches Si–O antisymmetrically"}, {"frequency_cm-1": 931, "symmetry": "E (⊥ c)", "relative_intensity": 8, "raman_active": true, "kinetic_energy": "O 57%, Si 43%", "motion": "stretches Si–O antisymmetrically"}, {"frequency_cm-1": 964, "symmetry": "E (⊥ c)", "relative_intensity": 55, "raman_active": true, "kinetic_energy": "O 59%, Si 41%", "motion": "stretches Si–O antisymmetrically"}, {"frequency_cm-1": 973, "symmetry": "B (∥ c)", "relative_intensity": 0, "raman_active": true, "kinetic_energy": "O 61%, Si 38%", "motion": "stretches Si–O antisymmetrically"}, {"frequency_cm-1": 975, "symmetry": "A", "relative_intensity": null, "raman_active": true, "kinetic_energy": "O 58%, Si 42%", "motion": "stretches Si–O antisymmetrically"}]}, "structure": {"cell": {"a": 11.59, "c": 5.411}, "sites": [["Na", "2a", 0, 0, 0], ["Na", "8g", 0.0891, 0.3945, 0.4889], ["Tb", "8g", 0.1157, 0.8177, 0.4761], ["Si", "8g", 0.1036, 0.2471, 0.9891], ["O", "8g", 0.0339, 0.208, 0.7416], ["O", "8g", 0.0486, 0.1853, 0.2313], ["O", "8g", 0.1092, 0.3869, 0.0191], ["O", "8g", 0.2032, 0.7644, 0.0657], ["F", "2b", 0, 0, 0.5]], "relaxed_in": "r²SCAN", "starting_structure": "a calculated one from the Materials Project"}, "ground_state": {"method": "r²SCAN", "program": "our DFT code", "energy_above_hull_meV_per_atom": 0, "magnetic_order_without_4f_moments": "none"}, "notes_on_the_results": {"notes": ["The Born charges, as means over directions and each element's atoms, are 1.13 for Na, 3.71 for Tb, 2.93 for Si, −1.92 for O and −1.40 for F. A line's dipole needn't follow from the mean Born charges, since their principal values run from 2.28 to 3.38 for Si, from −2.95 to −1.18 for O and from −1.65 to −0.91 for F."]}, "run_times": {"this_property": ["Our DFT code, r²SCAN DFPT Γ-point phonons, permittivity and Born charges with their ground state (30 atoms, 24 k-points): 7.2 min on 16 vCPUs (AMD EPYC)."]}}